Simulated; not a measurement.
{"formula": "Ba2AsI", "space_group": "R-3m", "property": "orbital make-up of the electronic states", "method": {"name": "r²SCAN+rVV10, with Löwdin's projections of the states", "program": "our DFT code", "known_error": "In our tests on 61 crystals, our DFT code and VASP agreed within 0.05 eV on a centre and 1 point on a share nine times in ten, but another choice of orbitals often changes a share by 10 to 60% of itself, and typically moves a centre by 0.1 eV, or by 0.3 for an early metal's d and 0.7 for a metal's p."}, "notes": ["Our DFT code projects the states on free atoms' orbitals, made orthogonal by Löwdin's method, and our own script averages over energy, so counts and shares are approximate.", "A shell's centre is the mean energy of the middle 80% of its filled states, over all its element's atoms, and its marks are the means around their 10% and 90% points. Its count includes its share of the bonds, so a formally empty shell has one too.", "Energies are from the valence-band top, and states are counted down to −17 eV. A shell may have gaps between its marks, so its centre is a mean and needn't be a level. Weight in a distant band can pull a mark far out, and the centre too.", "The shares of the highest filled and the lowest empty state are means over any states that are degenerate with them. Those within 0.3 eV can differ, since a flatter band nearby can outweigh that state.", "The rest of the states lies in shells that aren't named, such as most elements' outer s, or in no orbital, as between the atoms. Most metals' empty p shells aren't projected on, so their neighbours' counts and shares take in part of that weight.", "The empty d shell of Ba is projected on for the shares, and not for the counts.", "The d shell of Ba is wide enough to take in part of the neighbours' states, so its weight in the filled states can be too high.", "These states are calculated without spin–orbit coupling, which would split Ba 5p and I 5p.", "The remaining notes are on the crystal's structure and ground state.", "The gap in r²SCAN+rVV10 is typically 20 to 30% too narrow, by our tests."], "structure": {"cell": {"a": 4.811, "c": 24.691}, "sites": [["Ba", "6c", 0, 0, 0.2648], ["As", "3a", 0, 0, 0], ["I", "3b", 0, 0, 0.5]], "relaxed_in": "r²SCAN+rVV10", "starting_structure": "a calculated one, made by putting other elements into a structure from the Materials Project or the Crystallography Open Database and relaxing it with the learned potential PET-OMat"}, "values": {"filled_shells": {"Ba 5p": {"electrons_per_atom": 6.0, "centre_eV": -12.88, "lower_mark_eV": -13.2, "upper_mark_eV": -12.6}, "As 4s": {"electrons_per_atom": 1.8, "centre_eV": -8.27, "lower_mark_eV": -9.5, "upper_mark_eV": -8.2}, "As 4p": {"electrons_per_atom": 5.0, "centre_eV": -0.32, "lower_mark_eV": -0.9, "upper_mark_eV": -0.1}, "I 5p": {"electrons_per_atom": 5.7, "centre_eV": -3.53, "lower_mark_eV": -3.9, "upper_mark_eV": -3.2}}, "shares_within_0.3_eV_of_the_valence_band_top_percent": {"As 4p": 69, "Ba 5d": 25, "I 5p": 1, "the rest": 4}, "shares_within_0.3_eV_of_the_conduction_band_bottom_percent": {"Ba 5d": 93, "As 4p": 1, "I 5p": 1, "the rest": 4}, "shares_of_the_highest_filled_state_percent": {"As 4p": 71, "Ba 5d": 23, "I 5p": 3, "the rest": 3}, "shares_of_the_lowest_empty_state_percent": {"Ba 5d": 96, "the rest": 4}}, "ground_state": {"method": "r²SCAN+rVV10", "program": "our DFT code", "energy_above_hull_meV_per_atom": 0, "magnetic_order": "none"}, "notes_on_the_results": {"notes": ["The highest energy at which Ba 5p holds most of the states is −12.48 eV, and the next band begins 4.05 eV above that."]}, "run_times": {"this_property": ["Our DFT code, r²SCAN+rVV10 single point with density of states, 2 runs (4 atoms, 6×6×6 k-mesh, 14×14×14 k-mesh for the density of states): 11 to 15 s each on 16 vCPUs.", "Of these, the runs added for the analysis of the shells (methods run: r²SCAN+rVV10) used 4.0 vCPU-minutes.", "Of these, the runs added for the analysis of the band edges (methods run: r²SCAN+rVV10) used 2.9 vCPU-minutes.", "A calculation may also rest on runs that weren't added for it."]}}